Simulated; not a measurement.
{"formula": "CaTi3(BO3)4", "space_group": "C2", "property": "effective masses", "method": {"name": "r²SCAN+U without spin–orbit coupling or phonons, as the bare bands' conductivity masses, averaged over each edge's carriers at 300 K", "program": "The DFT code and BoltzTraP2 26.3.1"}, "notes": ["A carrier's mass is the harmonic mean over directions.", "The distance to the next band is the least at one k-point, among the states within 0.1 eV of the edge.", "The moments are held in their order, which a real crystal may have lost at 300 K. Another order, even of nearly the same energy, can halve or double a heavy mass.", "Values are capped at 50 mₑ. A heavier mass is only rough, and the interpolation's noise can make it far too light.", "These masses can depend strongly on the U, and with the same U two codes differed by a quarter in one of our tests. Real carriers in such a crystal may hop as small polarons, which are left out.", "The remaining notes are on the crystal's structure and ground state.", "r²SCAN+U can choose the wrong magnetic order, or give one to a crystal that really has none.", "A U can give moments to a compound with one d electron that really has none, as it does the metal SrVO₃, and VO₂, whose ions really pair.", "With a U, an order of the d orbitals can distort a crystal far more than it really does."], "caution": "Some of these results are doubtful; see the notes after them.", "values": {"electron_mass_mₑ": "over 50", "electron_masses_by_direction_mₑ": {"at 16° from the normal to the ab plane": 42, "along b": 44, "at 16° from a": "over 50"}, "electron_density_of_states_mass_mₑ": 24, "effective_density_of_conduction_states_at_300_K_per_cm3": 3e+21, "distance_to_the_next_conduction_band_of_its_spin_eV": 0.0, "hole_mass_mₑ": "over 50", "hole_masses_by_direction_mₑ": {"at 19° from [101]": "over 50", "at 5° from [10−1]": "over 50", "along b": "over 50"}, "hole_density_of_states_mass_mₑ": 24, "effective_density_of_valence_states_at_300_K_per_cm3": 3e+21, "distance_to_the_next_valence_band_of_its_spin_eV": 0.02}, "structure": {"cell": {"a": 7.598, "b": 9.569, "c": 6.117, "beta": 112.7}, "sites": [["Ca", "2a", 0, 0, 0], ["Ti", "2a", 0, 0.4435, 0], ["Ti", "4c", 0.2248, 0.7671, 0.5489], ["B", "2b", 0, 0.0457, 0.5], ["B", "2b", 0, 0.4917, 0.5], ["B", "4c", 0.2197, 0.72, 0.0553], ["O", "2b", 0, 0.6331, 0.5], ["O", "2b", 0, 0.9013, 0.5], ["O", "4c", 0.0592, 0.4198, 0.3442], ["O", "4c", 0.0865, 0.1126, 0.3708], ["O", "4c", 0.1702, 0.7973, 0.2076], ["O", "4c", 0.193, 0.5763, 0.0296], ["O", "4c", 0.1973, 0.2854, 0.0829]], "relaxed_in": "r²SCAN+U (U = 1.4 eV on Ti)", "starting_structure": "a calculated one from the Alexandria database"}, "ground_state": {"method": "r²SCAN+U", "program": "dft", "energy_above_hull_meV_per_atom": 13, "magnetic_order": "antiferromagnetic", "kind_of_order_is_decided_in_this_method": false}, "notes_on_the_results": {"notes": ["Electrons: 42.2 mₑ at 16° from the normal to the ab plane, 44.5 along b and 110 at 16° from a, with a harmonic mean of 54. Their density-of-states mass, with all bands and valleys, is 24.0 mₑ. At the edge's own wavevector, the next band of its spin lies 0.02 eV higher. Among the states within 0.1 eV of the edge, that vertical distance falls to zero.", "Holes: 64 mₑ at 19° from [101], 210 at 5° from [10−1] and 220 along b, with a harmonic mean of 120. Their density-of-states mass, with all bands and valleys, is 24.0 mₑ. At the edge's own wavevector, the next band of its spin lies 0.08 eV lower. Among the states within 0.1 eV of the edge, that vertical distance falls to about 0.02 eV.", "The gap of these bands, 0.73 eV, is well under HSE06's, 1.57, but HSE06 can overstate the gaps of such compounds, so either may be the nearer.", "The magnetic cell is twice as large as the crystal's primitive cell. That folds the bands, so the next band can be the same one, brought from another wavevector.", "A check of the slopes at some points suggests that the interpolation makes the electrons about 11% too heavy.", "The remaining notes are on the crystal's structure and ground state.", "The crystal's relaxation began in space group R32 with 20 atoms in the primitive cell, and didn't keep that symmetry.", "Against the structure on which the magnetic orders were first compared, the lowest one's relaxation shifts atoms by up to 0.10 Å."], "on_the_method": {"known_error": "We have no test on magnets or on bands as narrow as its electrons' and holes', whose masses depend strongly on the functional and the U, and whose real carriers often hop as small polarons."}}, "run_times": {"this_property": ["r²SCAN+U single point with band energies, 5 runs (40 atoms, 256 k-points, spin-polarised): from 1.8 min (bands at 1 k-point) to 7.6 min (bands at 320 k-points) on 16 vCPUs (AMD EPYC), summing to 19 min.", "BoltzTraP2, band interpolation and Boltzmann transport (40 atoms, 16 bands, 58 irreducible k-points): 6 s on 4 vCPUs (AMD EPYC).", "Together these used 5.2 vCPU-hours."]}}